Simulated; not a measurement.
{"formula": "BaCuScSe3", "space_group": "Cmcm", "property": "dielectric response", "method": {"name": "r²SCAN perturbation theory, at 0 K", "program": "dft", "known_error": "In our tests against measurements, in r²SCAN, electronic permittivities over 5, in transition metals' compounds, were typically 16% too high (12 crystals), and static ones under 20 in those compounds were 13% off (10, mostly measured at room temperature)."}, "notes": ["In our tests on crystals that have gaps under 1.5 eV and no Pb or Bi, the electronic permittivity was up to 40% off.", "Our six compounds of Cu had electronic permittivities 15 to 38% too high.", "The indices and the reflectance, at normal incidence, hold well below the gap and above the vibrations, and the polarisability is by Clausius and Mossotti's relation. A single permittivity is a mean over directions, and the single index and the reflectance follow from the mean electronic permittivity. The principal indices are listed lowest first, and the birefringence is their spread.", "Tensors have x along a and y in the plane of a and b, and a Born tensor is that of the atom at its site's listed position, with a row for each direction of the field. An element's sites are numbered in the structure's order.", "The listed frequencies are harmonic, at Γ and transverse, with each degenerate set given once. Stability away from Γ wasn't calculated.", "The remaining notes are on the crystal's structure and ground state.", "r²SCAN puts Cu's and Ag's filled d levels too high, so such a compound's gap is typically 0.6 to 1.1 eV too narrow, and can close."], "caution": "Some of these results are doubtful; see the notes after them.", "structure": {"cell": {"a": 4.061, "b": 13.928, "c": 10.247}, "sites": [["Ba", "4c", 0, 0.2525, 0.25], ["Cu", "4c", 0, 0.5329, 0.25], ["Sc", "4a", 0, 0, 0], ["Se", "4c", 0, 0.9345, 0.25], ["Se", "8f", 0, 0.3709, 0.5532]], "relaxed_in": "r²SCAN", "starting_structure": "a calculated one, made by putting other elements into a structure from the Materials Project or the Crystallography Open Database and relaxing it with the learned potential PET-OMat"}, "values": {"static_permittivity": 18.7, "electronic_permittivity": 7.72, "ionic_permittivity": 11.0, "refractive_index": 2.78, "principal_refractive_indices": [2.584, 2.848, 2.892], "birefringence": 0.308, "reflectance_below_the_gap": 0.222, "electronic_polarisability_Å3_per_formula_unit": 23.9, "static_permittivity_tensor": [[21.3, 0, 0], [0, 14.2, 0], [0, 0, 20.6]], "electronic_permittivity_tensor": [[8.11, 0, 0], [0, 6.68, 0], [0, 0, 8.36]], "born_charges_e": [{"site": "Ba", "mean": 2.99, "tensor": [[2.51, 0, 0], [0, 3.84, 0], [0, 0, 2.62]]}, {"site": "Cu", "mean": 0.34, "tensor": [[0.4, 0, 0], [0, 0.29, 0], [0, 0, 0.34]]}, {"site": "Sc", "mean": 4.0, "tensor": [[4.8, 0, 0], [0, 2.2, 0.11], [0, 0.11, 5.0]]}, {"site": "Se1", "mean": -2.37, "tensor": [[-1.8, 0, 0], [0, -1.8, 0], [0, 0, -3.52]]}, {"site": "Se2", "mean": -2.48, "tensor": [[-2.95, 0, 0], [0, -2.27, 0.2], [0, 0.34, -2.22]]}], "infrared_active_frequencies_cm-1": [59, 69, 91, 93, 101, 103, 109, 146, 162, 175, 181, 182, 195, 224, 237, 248], "permittivity_that_each_adds": [0.4, 0.13, 0.13, 0.01, 1.43, 1.1, 0.68, 3.86, 0.02, 0.02, 1.98, 0.27, 0.54, 0.05, 0.37, 0.0], "other_optical_frequencies_cm-1": [55, 63, 70, 79, 81, 85, 95, 119, 124, 141, 145, 161, 171, 179, 181, 188, 194], "highest_polar_longitudinal_frequency_cm-1": 263}, "ground_state": {"method": "r²SCAN", "program": "dft", "energy_above_hull_meV_per_atom": 0, "magnetic_order": "none"}, "notes_on_the_results": {"notes": ["The k-mesh may be coarse for the vibrations. It wasn't refined further, since a small error in their forces would change the static permittivity by under 4%.", "The least direct gap is only 1.09 eV in r²SCAN, whose gaps are usually too narrow, so the electronic permittivity and the figures that grow with it may be too large. In our tests r²SCAN's ε∞ was 7% above measurement in GaAs, but 29% in Cu₂O, whose band edge has d states.", "Of the 11.0 that the ions add to the mean permittivity, 3.86 comes from the vibration at 146 cm⁻¹ (kinetic energy 64% Sc and 35% Se), 1.98 from that at 181 cm⁻¹ (38% Sc, 35% Se and 27% Cu) and 1.43 from that at 101 cm⁻¹ (51% Ba, 27% Cu and 21% Se). The lowest vibration that adds 0.1 or more is at 59 cm⁻¹ (42% Se, 39% Ba and 11% Sc), and adds 0.40. The polar vibrations' mean frequency, weighted by what each adds and taken over inverse squares, is 122 cm⁻¹.", "The lowest optical vibration's kinetic energy is 41% Ba, 33% Cu and 25% Se, and the highest one's 83% Sc and 14% Se.", "The structure's symmetry forbids piezoelectricity."]}, "run_times": {"this_property": ["r²SCAN DFPT Γ-point phonons, permittivity and Born charges with their ground state (12 atoms, 96 k-points, further k-points of its own for the field's response): 2.3 min on 16 vCPUs (AMD EPYC)."]}}